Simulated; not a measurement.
{"material": "amorphous Ge₃₀Se₄₈Te₂₂", "nominal_atomic_percent": {"Ge": 30.0, "Se": 48.0, "Te": 22.0}, "how_its_cells_were_made": "A learned potential (a NEP) cooled 6 melts of about 100 atoms (starting temperature 1200 K) at 0.7 K/ps, under 0.3 GPa, and another, PET-MAD, annealed them. VASP, in r²SCAN+rVV10 without spin, then relaxed each glass's atoms and volume at 0 K. The melts were cooled under a load, which was chosen to bring six trial glasses near their measured densities. So fast a quench leaves more disorder than a real glass has, and the composition may really crystallise or unmix.", "cell": "Number 2 of 6. One cell's values scatter about the glass's.", "atoms_in_the_cell": {"Ge": 30, "Se": 48, "Te": 22}, "structure": {"method": "A learned potential's quench, last relaxed in r²SCAN+rVV10 by our DFT code.", "cubic_cell_side_angstrom": 14.691, "positions_angstrom": {"Ge": [[6.23, 12.53, 5.33], [1.0, 13.57, 14.22], [6.18, 10.83, 10.95], [12.19, 7.81, 11.17], [5.58, 6.24, 13.73], [4.24, 12.28, 8.34], [3.81, 9.93, 5.4], [9.28, 8.77, 10.59], [5.51, 0.42, 2.86], [1.46, 5.91, 13.9], [6.22, 3.37, 3.6], [11.48, 14.24, 10.67], [7.0, 6.75, 3.22], [12.46, 3.26, 4.07], [7.56, 3.48, 12.7], [10.4, 8.37, 2.2], [0.7, 2.39, 0.4], [14.38, 5.1, 10.46], [1.5, 11.62, 2.7], [11.07, 13.59, 7.62], [13.69, 11.18, 13.67], [3.9, 6.29, 4.94], [8.07, 6.65, 10.66], [12.6, 1.83, 2.05], [12.63, 10.67, 2.69], [9.9, 2.2, 6.65], [7.45, 3.64, 9.17], [10.09, 0.64, 13.73], [13.11, 3.29, 7.69], [12.95, 5.42, 1.16]], "Se": [[1.56, 4.66, 11.85], [4.35, 13.59, 4.28], [11.0, 11.27, 7.08], [1.24, 11.82, 12.66], [6.32, 9.08, 12.55], [6.14, 10.16, 5.41], [0.31, 12.4, 4.63], [1.57, 1.08, 13.35], [13.0, 3.2, 0.03], [10.53, 8.66, 12.66], [11.71, 1.41, 12.14], [12.89, 12.84, 3.65], [7.53, 4.71, 2.15], [8.01, 8.63, 2.19], [4.45, 10.2, 9.43], [10.43, 0.09, 5.65], [4.18, 2.41, 2.84], [3.43, 7.91, 6.6], [13.62, 5.25, 3.41], [5.3, 4.5, 9.43], [3.03, 9.85, 3.15], [4.66, 7.06, 2.82], [11.08, 2.59, 8.64], [8.03, 2.09, 10.85], [2.69, 11.64, 6.59], [7.51, 6.6, 5.51], [9.51, 14.17, 9.29], [2.59, 13.19, 1.29], [7.59, 2.21, 7.21], [8.77, 5.55, 12.65], [8.9, 5.47, 8.79], [8.78, 2.48, 14.5], [2.02, 4.3, 0.88], [10.9, 10.44, 1.07], [10.35, 3.88, 4.99], [13.43, 13.46, 14.67], [12.26, 5.42, 11.42], [5.82, 12.91, 11.79], [12.83, 5.6, 7.12], [14.45, 2.89, 9.59], [1.95, 4.96, 4.77], [14.67, 10.18, 1.52], [14.09, 6.96, 14.49], [7.45, 1.37, 3.88], [11.14, 8.39, 9.13], [0.2, 1.11, 2.33], [6.27, 13.33, 7.59], [8.27, 10.68, 9.71]], "Te": [[5.51, 7.01, 11.01], [6.8, 11.8, 1.68], [13.35, 14.16, 8.79], [14.61, 8.76, 11.37], [3.84, 2.03, 6.6], [0.09, 6.64, 8.35], [11.29, 11.98, 11.88], [10.69, 0.2, 1.62], [14.16, 11.17, 9.89], [4.05, 1.65, 9.36], [5.08, 3.61, 13.4], [13.47, 10.73, 7.21], [8.87, 13.19, 12.75], [2.63, 13.97, 9.48], [3.24, 7.69, 13.96], [14.03, 1.95, 5.67], [11.93, 8.72, 4.28], [10.48, 6.1, 0.93], [8.34, 12.73, 3.76], [5.79, 4.68, 5.97], [6.11, 14.2, 0.51], [2.2, 4.29, 7.2]]}}, "density": {"method": "The volume that VASP's r²SCAN+rVV10 gave after the learned potential's quench.", "known_error": "It was about 4% under the measured density in 32 chalcogenide glasses and films.", "g_per_cm3": 4.6}, "thermal_conductivity": {"method": "Calculated by the harmonic theory of Allen and Feldman, in r²SCAN+rVV10 without spin, by our plane-wave PAW DFT code. That relaxed the cell's atoms again at its volume, to 0.003 eV/Å, and found its force constants by perturbation theory, at 300 eV and Γ. They were interpolated to 4×4×4 wavevectors, with the long-ranged forces of the Born charges. A mode's diffusivity sums its couplings to the others by the heat flux, and we gave that sum's delta function a Gaussian's standard deviation of 0.37 meV, which is four spacings of the lower half of the modes. The modes have Bose–Einstein statistics, and the structure is frozen at every temperature. Anharmonicity, the long free paths of sound waves, any electrons' heat and a film's interfaces are left out.", "known_error": "It usually reads low, and it failed its check on changes. For about 35 chalcogenide glasses and films at room temperature, it gave a median of about 0.75 of the measured value, and 0.6 to 1.15 for eight in ten. Most bulk selenides read about 0.7, as did Ge₂Sb₂Te₅, the best-measured film, while one laboratory's films and two Te-rich glasses mostly read high. It followed the changes among bulk Ge–Ga–Se glasses, but among like tellurides it did worse than assuming none. Other temperatures are unchecked, and many such glasses soften or crystallise below 600 K.", "at_300_k_w_per_m_k": 0.134, "along_x_y_and_z_at_300_k_w_per_m_k": [0.113, 0.167, 0.123], "by_temperature_w_per_m_k": {"100 K": 0.121, "150 K": 0.128, "200 K": 0.132, "250 K": 0.133, "300 K": 0.134, "400 K": 0.135, "500 K": 0.136, "600 K": 0.136}}, "dielectric_response": {"method": "Perturbation theory in r²SCAN+rVV10 by our DFT code, on one shifted k-point, with the ions' part from the harmonic modes at Γ. One soft mode can dominate that part in a cell.", "known_error": "These weren't checked against measurements, and defect levels in a quenched cell's gap can inflate them. In 99 chalcogenide cells the electronic constant was a median 6% above that of a method in VASP, and the static one 9%. In this cell, the program warned that the k-points may be too few for this response.", "electronic_dielectric_constant": 8.22, "static_dielectric_constant": 12.5, "mean_born_charges_e": {"Ge": 2.32, "Se": -1.39, "Te": -0.14}}, "run_times": ["r²SCAN+rVV10 relaxation, perturbation theory with a field and Allen–Feldman sums in our DFT code (100 atoms): 812 s on 16 vCPUs (AMD EPYC)."]}